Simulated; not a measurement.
{"formula": "ScHfN", "space_group": "P3m1", "property": "Bader charges", "method": {"name": "r²SCAN, with Bader's analysis of the density", "program": "our DFT code", "known_error": "In our tests on over 100 crystals, our DFT code's and VASP's mean charges of an element differed by 0.01 e in the median, and by about 0.3 e at most, in perchlorates, where our DFT code's match a calculation with all the electrons."}, "notes": ["A Bader charge is not an oxidation state: in a salt it's usually smaller, and in an alloy it also counts how the atoms share the space.", "Our own script averages the atoms' charges, and gives any maximum of the density on a bond between two like atoms of a non-metal or metalloid to those atoms.", "Electrons between the atoms, as in an electride, count as an atom's unless the density has a maximum there.", "The values leave out spin–orbit coupling.", "The remaining notes are on the crystal's structure and ground state.", "r²SCAN can give a metal moments that are too large, or that the real one lacks, and can choose the wrong order."], "caution": "The crystal's structure or ground state is in some doubt; see the notes after the results.", "values": {"mean_charges_e": {"Sc": 1.45, "Hf": 0.57, "N": -2.02}, "mean_basin_volumes_Å3": {"Sc": 11.9, "Hf": 22.1, "N": 13.2}}, "structure": {"cell": {"a": 3.215, "c": 5.27}, "sites": [["Sc", "1a", 0, 0, 0], ["Hf", "1b", "1/3", "2/3", 0.471], ["N", "1c", "2/3", "1/3", 0.235]], "relaxed_in": "r²SCAN", "starting_structure": "a calculated one from the Alexandria database"}, "ground_state": {"method": "r²SCAN", "program": "our DFT code", "energy_above_hull_meV_per_atom": 109, "magnetic_order": "ferromagnetic", "kind_of_order_is_decided_in_this_method": false}, "notes_on_the_results": {"notes": ["The remaining notes are on the crystal's structure and ground state.", "The magnetic order is undecided, since a rougher run with opposed spins, which are slight within the atomic spheres, ended near or below parallel spins and wasn't followed up."]}, "run_times": {"this_property": ["Our DFT code, r²SCAN single point with Bader charges (3 atoms, 5,616 k-points, spin-polarised): 1.8 min on 4 vCPUs (AMD EPYC)."]}}